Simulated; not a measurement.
{"formula": "BaCe4S8", "space_group": "C2/m", "property": "Bader charges", "method": {"name": "r²SCAN+rVV10, with Bader's analysis of the density", "program": "our DFT code", "known_error": "In our tests on over 100 crystals, our DFT code's and VASP's mean charges of an element differed by 0.01 e in the median, and by about 0.3 e at most, in perchlorates, where our DFT code's match a calculation with all the electrons."}, "notes": ["Sites are numbered by element in the order of the structure's list, and are given only where an element's atoms differ by 0.05 e or more.", "A Bader charge is not an oxidation state: in a salt it's usually smaller, and in an alloy it also counts how the atoms share the space.", "Our own script averages the atoms' charges, and gives any maximum of the density on a bond between two like atoms of a non-metal or metalloid to those atoms.", "Electrons between the atoms, as in an electride, count as an atom's unless the density has a maximum there.", "The remaining notes are on the crystal's structure and ground state.", "r²SCAN leaves the 4f electron of trivalent Ce at the Fermi level, which can make an insulator a metal. A partly filled 4f shell has several states in r²SCAN, and a calculation can end in one that is up to 0.1 eV per atom above the lowest.", "r²SCAN+rVV10 can give a metal moments that are too large, or that the real one lacks, and can choose the wrong order."], "caution": "The crystal's structure or ground state is in some doubt; see the notes after the results.", "values": {"mean_charges_e": {"Ba": 1.56, "Ce": 1.96, "S": -1.17}, "charges_of_unlike_sites_e": {"S1": -1.2, "S2": -1.12, "S3": -1.19}, "mean_basin_volumes_Å3": {"Ba": 29.8, "Ce": 19.8, "S": 35.2}}, "structure": {"cell": {"a": 14.277, "b": 8.279, "c": 10.03, "beta": 133.62}, "sites": [["Ba", "2a", 0, 0, 0], ["Ce", "4h", 0, 0.2545, 0.5], ["Ce", "4i", 0.2774, 0, 0.5532], ["S", "4i", 0.0072, 0, 0.3243], ["S", "4i", 0.4738, 0, 0.2895], ["S", "8j", 0.2365, 0.2269, 0.3048]], "relaxed_in": "r²SCAN+rVV10", "starting_structure": "a calculated one from the Alexandria database"}, "ground_state": {"method": "r²SCAN+rVV10", "program": "our DFT code", "energy_above_hull_meV_per_atom": 141, "magnetic_order": "antiferromagnetic", "kind_of_order_is_decided_in_this_method": false}, "notes_on_the_results": {"notes": ["The basins leave out 9% of the cell, where the density is under 0.001 electrons per bohr³.", "The remaining notes are on the crystal's structure and ground state.", "The magnetic order is undecided, since the lowest states are too close to rank with confidence."]}, "run_times": {"this_property": ["Our DFT code, r²SCAN+rVV10 single point with Bader charges (52 atoms, 64 k-points, spin-polarised): 22 min on 16 vCPUs (Intel Xeon)."]}}